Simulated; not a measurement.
{"formula": "Sr3BiAs", "space_group": "P2_1/c", "property": "orbital make-up of the electronic states", "method": {"name": "r²SCAN+rVV10, with Löwdin's projections of the states", "program": "our DFT code", "known_error": "In our tests on 61 crystals, our DFT code and VASP agreed within 0.05 eV on a centre and 1 point on a share nine times in ten, but another choice of orbitals often changes a share by 10 to 60% of itself, and typically moves a centre by 0.1 eV, or by 0.3 for an early metal's d and 0.7 for a metal's p."}, "notes": ["Our DFT code projects the states on free atoms' orbitals, made orthogonal by Löwdin's method, and our own script averages over energy, so counts and shares are approximate.", "A shell's centre is the mean energy of the middle 80% of its filled states, over all its element's atoms, and its marks are the means around their 10% and 90% points. Its count includes its share of the bonds, so a formally empty shell has one too.", "Energies are from the valence-band top, and states are counted down to −17 eV. A shell may have gaps between its marks, so its centre is a mean and needn't be a level. Weight in a distant band can pull a mark far out, and the centre too.", "The shares of the highest filled and the lowest empty state are means over any states that are degenerate with them. Those within 0.3 eV can differ, since a flatter band nearby can outweigh that state.", "The empty d shell of Sr is projected on for the shares, and not for the counts.", "The d shell of Sr is wide enough to take in part of the neighbours' states, so its weight in the filled states can be too high.", "These states are calculated without spin–orbit coupling, which would split Bi 6p.", "The remaining notes are on the crystal's structure and ground state.", "With spin–orbit coupling a gap in r²SCAN+rVV10 is usually too narrow, so it needn't be nearer the real one than the gap without."], "caution": "Some of these results are doubtful; see the notes after them.", "values": {"filled_shells": {"Bi 6s": {"electrons_per_atom": 1.8, "centre_eV": -9.82, "lower_mark_eV": -10.0, "upper_mark_eV": -9.6}, "Bi 6p": {"electrons_per_atom": 4.9, "centre_eV": -1.24, "lower_mark_eV": -2.3, "upper_mark_eV": -0.4}, "As 4s": {"electrons_per_atom": 1.8, "centre_eV": -9.21, "lower_mark_eV": -9.4, "upper_mark_eV": -8.9}, "As 4p": {"electrons_per_atom": 4.9, "centre_eV": -1.12, "lower_mark_eV": -2.2, "upper_mark_eV": -0.3}}, "shares_within_0.3_eV_of_the_valence_band_top_percent": {"As 4p": 50, "Sr 4d": 24, "Bi 6p": 22, "the rest": 4}, "shares_within_0.3_eV_of_the_conduction_band_bottom_percent": {"Sr 4d": 31, "Bi 6s": 10, "Bi 6p": 10, "As 4p": 4, "As 4s": 4, "the rest": 41}, "shares_of_the_highest_filled_state_percent": {"As 4p": 53, "Sr 4d": 25, "Bi 6p": 19, "the rest": 3}, "shares_of_the_lowest_empty_state_percent": {"Sr 4d": 24, "Bi 6s": 14, "Bi 6p": 6, "As 4s": 5, "As 4p": 1, "the rest": 50}}, "structure": {"cell": {"a": 9.37, "b": 8.624, "c": 9.005, "beta": 99.28}, "sites": [["Sr", "4e", 0.0515, 0.0045, 0.2193], ["Sr", "4e", 0.2635, 0.1132, 0.5824], ["Sr", "4e", 0.3693, 0.7042, 0.4805], ["Bi", "4e", 0.4118, 0.0652, 0.2637], ["As", "4e", 0.059, 0.7172, 0.012]], "relaxed_in": "r²SCAN+rVV10", "starting_structure": "a calculated one from the Alexandria database"}, "ground_state": {"method": "r²SCAN+rVV10", "program": "our DFT code", "energy_above_hull_meV_per_atom": 37, "magnetic_order": "none"}, "notes_on_the_results": {"notes": ["The rest of the states lies in shells that aren't named, such as most elements' outer s, or in no orbital, as between the atoms. At the conduction-band bottom it is so large that the named shells are a poor description. Most metals' empty p shells aren't projected on, so their neighbours' counts and shares take in part of that weight.", "The remaining notes are on the crystal's structure and ground state.", "The crystal lies 37 meV per atom above another structure of this formula, one built by analogy with a form of Ca₃BiAs, in space group Pmmn.", "Spin–orbit coupling narrows the gap in r²SCAN+rVV10 little, if at all. In our tests on such compounds of Pb, Bi or Po, that gap was typically 20 to 30% narrower than HSE06's, which may itself be too wide."]}, "run_times": {"this_property": ["Our DFT code, r²SCAN+rVV10 single point with density of states, 2 runs (20 atoms, 4×4×4 k-mesh, 294-point k-mesh for the density of states): 85 s to 1.9 min each on 16 vCPUs (AMD EPYC).", "Of these, the runs added for the analysis of the shells (methods run: r²SCAN+rVV10) used 23 vCPU-minutes.", "Of these, the runs added for the analysis of the band edges (methods run: r²SCAN+rVV10) used 30 vCPU-minutes.", "A calculation may also rest on runs that weren't added for it."]}}